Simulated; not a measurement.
{"formula": "Ba6AmO8", "space_group": "Fm-3m", "property": "band gap", "method": {"name": "HSE06, without phonons or spin–orbit coupling", "program": "our DFT code", "known_error": "We have no test on such magnets, and in our tests on four magnetic dioxides of actinides HSE06 missed the measured gap by 0.3 eV on average."}, "notes": ["The least direct gap is taken within one spin.", "With americium this gap may depend on the code: in our one test, of its diiodide, VASP's was 0.4 eV narrower than our DFT code's.", "HSE06's band edges were sought on its k-mesh, at points where the ground state's bands lie at or near their edges, and where its own levels pointed to a narrower gap. So a place that symmetry doesn't fix is usually taken from those bands, and is only rough.", "Spin–orbit coupling, which is left out, splits a partly filled f shell, and may change this gap markedly.", "Coordinates of k are in the reciprocal axes of the conventional cell.", "The remaining notes are on the crystal's structure and ground state.", "Nearly all the compounds of Am from which the hull is built are copies of like elements' compounds, so a missing competing phase is likelier than usual.", "A partly filled 5f shell has several states in r²SCAN, and a calculation can end in one that is up to 0.1 eV per atom above the lowest, with another gap and another ranking of the magnetic orders. In our tests against measurement, r²SCAN bound trivalent americium too weakly, by about 0.8 eV for each Am atom, and tetravalent by 0.4. So it can make americium divalent where it really isn't.", "r²SCAN puts the filled 5f levels of americium too high and the empty ones too low, so the real gap may be much wider than r²SCAN's, as it was by 1.5 to 2 eV in our tests of three dioxides.", "r²SCAN can choose the wrong magnetic order, or give one to a crystal that really has none."], "caution": "The crystal's structure or ground state is in some doubt; see the notes after the results.", "structure": {"cell": {"a": 10.895}, "sites": [["Ba", "24d", 0, 0.25, 0.25], ["Am", "4a", 0, 0, 0], ["O", "8c", 0.25, 0.25, 0.25], ["O", "24e", 0.2077, 0, 0]], "relaxed_in": "r²SCAN", "starting_structure": "a guess, made by putting other elements into another crystal's structure, with its cell estimated from like compounds, by learned potentials and a fit to DFT's volumes"}, "values": {"band_gap_eV": 2.45, "gap_type": "indirect", "valence_top_at": "Γ", "conduction_bottom_at": "near k = (0.53, 0.53, 0)", "least_direct_gap_eV": 2.58, "least_direct_gap_at": "near k = (0.4, 0.38, 0)", "band_gap_with_spin_orbit_eV": null}, "ground_state": {"method": "r²SCAN", "program": "our DFT code", "energy_above_hull_meV_per_atom": 26, "band_gap_eV": 0.85, "band_gap_with_spin_orbit_eV": 0.79, "magnetic_order": "ferromagnetic"}, "notes_on_the_results": {"notes": ["Both edges belong to the majority spin.", "HSE06 with spin–orbit coupling isn't set up here for magnets. The change that the coupling makes in r²SCAN would leave a gap of 2.39 eV, but what it does to this partly filled shell there needn't hold in HSE06.", "The remaining notes are on the crystal's structure and ground state.", "The ground state's moments on americium are the spins alone, without the orbital moments that spin–orbit coupling brings. The real moments on americium, and their order, may be quite different, or they may vanish.", "A distortion to a lower symmetry strains the crystal by up to 0.7% and shifts atoms by up to 0.06 Å, which is averaged out in the structure that is given."]}, "run_times": {"this_property": ["Our DFT code, HSE06 single point with band energies, 2 runs (15 atoms, 3×3×3 k-mesh, bands at 7 k-points, spin-polarised): 3.0 to 4.2 min each on 16 vCPUs (Intel Xeon).", "Our DFT code, PBEsol+U single point, 2 runs (15 atoms, 2×2×2 k-mesh, spin-polarised): 9 s each on 4 vCPUs (Intel Xeon).", "Our DFT code, PBEsol+U search for the lowest filling of the orbitals (15 atoms, 2×2×2 k-mesh, spin-polarised, light settings): 1.7 min on 4 vCPUs (Intel Xeon).", "Together these used 2.1 vCPU-hours."]}}